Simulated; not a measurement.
{"material": "amorphous Lu₀.₇Ba₀.₃O₁.₃₅ on 4H-SiC", "family": "amorphous insulators on GaN and silicon carbide", "design": {"channel": "4H-SiC", "host": "Lu", "guest": "Ba", "share": 0.3, "nitrogen": 0}, "what": "one periodic stack of amorphous Lu₀.₇Ba₀.₃O₁.₃₅ and 4H-SiC(0001), with two interfaces", "formula": "Ba12Lu28C120H24O66Si120", "method": "Quenched from the melt with the learned potential PET-MAD, and partly relaxed in r²SCAN with the channel's inner planes held. The barriers use this stack's line-up, HSE06 edges for the channel, and dielectric-dependent PBE0 edges for the vibrating glass. The channel is two mirrored halves, whose backs are capped with hydrogen and face each other across a gap.", "check_against_measurements": {"summary": "Barriers for holes were compared with 18 photoemission values from three groups, mostly of simple oxides on GaN. A change of insulator within one group's values was 0.63 eV off, against 1.03 eV for predicting no change, but among the metal oxides alone it was hardly better than predicting no change. Barriers for electrons failed the same check (1.6 eV off, no better than no change), and oxynitrides, the interface's own dipole and the other properties are unchecked.", "properties": {"barrier for holes": {"bar": "missed, with an error in a change of 0.63 eV, where 0.5 was allowed and predicting no change gives 1.03", "least_change_taken_as_resolved": "0.65 eV"}}, "failed": {"barrier for electrons": "an error in a change of 1.63 eV, against a bar of 0.50 and 1.60 for predicting no change"}}, "known_limit": "Against 12 measured cases on GaN and SiC, ten of this method's conduction edges were within about 0.8 eV, as often high as low. MgO's was about 3 eV too low, and that of an oxide of Al and Ti 1.5 eV too high. So a change in the barrier for electrons between insulators was no better than predicting none.", "caveats": ["By our own rule, a cell is partly crystallised if its cations' strongest Bragg peak is over half a perfect crystal's. Glassy ones have 0.15 to 0.4 of it, and some lie between.", "The hybrid's gaps of these glasses can miss those of real films by about 2 eV either way. Silica's is 9.9 eV against a measured 8.9 (Afanas'ev and Stesmans, 2000), and MgO's barriers on GaN are 2.3 eV for holes and 0.1 for electrons, against a measured 1.2 and 2.8 (Supardan and colleagues, 2019)."], "quench_ps": 13.8, "partly_crystallised": false, "strongest_bragg_peak_of_the_cations": 0.404, "barriers_ev": {"electrons": 0.889, "holes": 1.27}, "r2scan_gap_at_one_k_point_ev": 1.157, "largest_force_left_ev_angstrom": 0.263, "structure_from_learned_potential": {"lattice_angstrom": [[9.228, 5.328, 0.0], [-9.228, 5.328, 0.0], [0.0, 0.0, 47.943]], "sites_fractional": [["Si", 0.9941, 0.5007, 0.5725], ["Si", 0.1637, 0.8333, 0.5601], ["Si", 0.0131, 0.0051, 0.5728], ["Si", 0.1658, 0.3445, 0.5729], ["Si", 0.3332, 0.6723, 0.5715], ["Si", 0.3335, 0.1721, 0.5636], ["Si", 0.4987, 0.5033, 0.5742], ["Si", 0.6668, 0.8336, 0.5735], ["Si", 0.4996, 0.0003, 0.5735], ["Si", 0.6644, 0.3289, 0.5727], ["Si", 0.8358, 0.6718, 0.5724], ["Si", 0.8348, 0.1693, 0.5744], ["C", 0.1635, 0.666, 0.5574], ["C", 0.3333, 0.0027, 0.5583], ["C", 0.1685, 0.1757, 0.5581], ["C", 0.3346, 0.5049, 0.5591], ["C", 0.501, 0.8372, 0.5588], ["C", 0.5019, 0.3371, 0.5588], ["C", 0.6663, 0.6668, 0.5594], ["C", 0.8398, 0.0027, 0.5609], ["C", 0.6662, 0.1647, 0.5592], ["C", 0.829, 0.5003, 0.5591], ["C", 0.9991, 0.8365, 0.5568], ["C", 0.9976, 0.336, 0.5589], ["Si", 0.1657, 0.6647, 0.5179], ["Si", 0.3348, 0.0009, 0.5175], ["Si", 0.166, 0.1688, 0.5184], ["Si", 0.3342, 0.5013, 0.5197], ["Si", 0.5014, 0.8343, 0.5196], ["Si", 0.5012, 0.3354, 0.5187], ["Si", 0.6658, 0.6663, 0.5199], ["Si", 0.8342, 0.0007, 0.5205], ["Si", 0.6677, 0.166, 0.5198], ["Si", 0.832, 0.4992, 0.5197], ["Si", 0.9978, 0.8333, 0.5176], ["Si", 0.9988, 0.3334, 0.5197], ["C", 0.1667, 0.5, 0.5061], ["C", 0.3333, 0.8333, 0.5061], ["C", 0.1667, 1.0, 0.5061], ["C", 0.3333, 0.3333, 0.5061], ["C", 0.5, 0.6667, 0.5061], ["C", 0.5, 0.1667, 0.5061], ["C", 0.6667, 0.5, 0.5061], ["C", 0.8333, 0.8333, 0.5061], ["C", 0.6667, 1.0, 0.5061], ["C", 0.8333, 0.3333, 0.5061], ["C", 0.0, 0.6667, 0.5061], ["C", 0.0, 0.1667, 0.5061], ["Si", 0.1667, 0.5, 0.4666], ["Si", 0.3333, 0.8333, 0.4666], ["Si", 0.1667, 1.0, 0.4666], ["Si", 0.3333, 0.3333, 0.4666], ["Si", 0.5, 0.6667, 0.4666], ["Si", 0.5, 0.1667, 0.4666], ["Si", 0.6667, 0.5, 0.4666], ["Si", 0.8333, 0.8333, 0.4666], ["Si", 0.6667, 1.0, 0.4666], ["Si", 0.8333, 0.3333, 0.4666], ["Si", 0.0, 0.6667, 0.4666], ["Si", 0.0, 0.1667, 0.4666], ["C", 0.1667, 0.6667, 0.4534], ["C", 0.3333, 0.0, 0.4534], ["C", 0.1667, 0.1667, 0.4534], ["C", 0.3333, 0.5, 0.4534], ["C", 0.5, 0.8333, 0.4534], ["C", 0.5, 0.3333, 0.4534], ["C", 0.6667, 0.6667, 0.4534], ["C", 0.8333, 0.0, 0.4534], ["C", 0.6667, 0.1667, 0.4534], ["C", 0.8333, 0.5, 0.4534], ["C", 0.0, 0.8333, 0.4534], ["C", 0.0, 0.3333, 0.4534], ["Si", 0.1667, 0.6667, 0.414], ["Si", 0.3333, 0.0, 0.414], ["Si", 0.1667, 0.1667, 0.414], ["Si", 0.3333, 0.5, 0.414], ["Si", 0.5, 0.8333, 0.414], ["Si", 0.5, 0.3333, 0.414], ["Si", 0.6667, 0.6667, 0.414], ["Si", 0.8333, 0.0, 0.414], ["Si", 0.6667, 0.1667, 0.414], ["Si", 0.8333, 0.5, 0.414], ["Si", 0.0, 0.8333, 0.414], ["Si", 0.0, 0.3333, 0.414], ["C", 1.0, 0.5, 0.401], ["C", 0.1667, 0.8333, 0.401], ["C", 0.0, 0.0, 0.401], ["C", 0.1667, 0.3333, 0.401], ["C", 0.3333, 0.6667, 0.401], ["C", 0.3333, 0.1667, 0.401], ["C", 0.5, 0.5, 0.401], ["C", 0.6667, 0.8333, 0.401], ["C", 0.5, 1.0, 0.401], ["C", 0.6667, 0.3333, 0.401], ["C", 0.8333, 0.6667, 0.401], ["C", 0.8333, 0.1667, 0.401], ["Si", 1.0, 0.5, 0.3615], ["Si", 0.1667, 0.8333, 0.3615], ["Si", 0.0, 0.0, 0.3615], ["Si", 0.1667, 0.3333, 0.3615], ["Si", 0.3333, 0.6667, 0.3615], ["Si", 0.3333, 0.1667, 0.3615], ["Si", 0.5, 0.5, 0.3615], ["Si", 0.6667, 0.8333, 0.3615], ["Si", 0.5, 1.0, 0.3615], ["Si", 0.6667, 0.3333, 0.3615], ["Si", 0.8333, 0.6667, 0.3615], ["Si", 0.8333, 0.1667, 0.3615], ["C", 0.1667, 0.6667, 0.3484], ["C", 0.3333, 0.0, 0.3484], ["C", 0.1667, 0.1667, 0.3484], ["C", 0.3333, 0.5, 0.3484], ["C", 0.5, 0.8333, 0.3484], ["C", 0.5, 0.3333, 0.3484], ["C", 0.6667, 0.6667, 0.3484], ["C", 0.8333, 0.0, 0.3484], ["C", 0.6667, 0.1667, 0.3484], ["C", 0.8333, 0.5, 0.3484], ["C", 0.0, 0.8333, 0.3484], ["C", 0.0, 0.3333, 0.3484], ["H", 0.1667, 0.6667, 0.3261], ["H", 0.3333, 0.0, 0.3261], ["H", 0.1667, 0.1667, 0.3261], ["H", 0.3333, 0.5, 0.3261], ["H", 0.5, 0.8333, 0.3261], ["H", 0.5, 0.3333, 0.3261], ["H", 0.6667, 0.6667, 0.3261], ["H", 0.8333, 0.0, 0.3261], ["H", 0.6667, 0.1667, 0.3261], ["H", 0.8333, 0.5, 0.3261], ["H", 0.0, 0.8333, 0.3261], ["H", 0.0, 0.3333, 0.3261], ["Si", 0.0, 0.5006, 0.9987], ["Si", 0.1696, 0.8382, 0.9984], ["Si", 0.9944, 0.9941, 0.9998], ["Si", 0.1632, 0.331, 0.0006], ["Si", 0.3313, 0.6644, 0.0105], ["Si", 0.3392, 0.1716, 0.9987], ["Si", 0.4972, 0.5077, 0.9993], ["Si", 0.6678, 0.834, 0.9996], ["Si", 0.5007, 0.0045, 0.9997], ["Si", 0.6701, 0.3316, 0.9992], ["Si", 0.8329, 0.6663, 0.9984], ["Si", 0.8347, 0.168, 0.9983], ["C", 0.1651, 0.6683, 0.0128], ["C", 0.3341, 0.0028, 0.0126], ["C", 0.1664, 0.165, 0.0123], ["C", 0.3286, 0.4959, 0.0148], ["C", 0.4993, 0.8338, 0.0132], ["C", 0.5034, 0.339, 0.0118], ["C", 0.6681, 0.6686, 0.0128], ["C", 0.8323, 0.0013, 0.0128], ["C", 0.6683, 0.1656, 0.0133], ["C", 0.8354, 0.501, 0.0122], ["C", 0.0005, 0.8313, 0.0125], ["C", 0.9992, 0.335, 0.0126], ["Si", 0.1648, 0.6669, 0.0533], ["Si", 0.3332, 0.0012, 0.0521], ["Si", 0.1664, 0.1658, 0.052], ["Si", 0.3326, 0.4979, 0.054], ["Si", 0.5013, 0.8348, 0.0534], ["Si", 0.5011, 0.3344, 0.0517], ["Si", 0.6679, 0.6669, 0.0521], ["Si", 0.8334, 0.0005, 0.0522], ["Si", 0.6672, 0.1668, 0.0523], ["Si", 0.8333, 0.4999, 0.0519], ["Si", 0.0, 0.8332, 0.052], ["Si", 0.9988, 0.3331, 0.0522], ["C", 0.1667, 0.5, 0.0655], ["C", 0.3333, 0.8333, 0.0655], ["C", 0.1667, 1.0, 0.0655], ["C", 0.3333, 0.3333, 0.0655], ["C", 0.5, 0.6667, 0.0655], ["C", 0.5, 0.1667, 0.0655], ["C", 0.6667, 0.5, 0.0655], ["C", 0.8333, 0.8333, 0.0655], ["C", 0.6667, 1.0, 0.0655], ["C", 0.8333, 0.3333, 0.0655], ["C", 0.0, 0.6667, 0.0655], ["C", 0.0, 0.1667, 0.0655], ["Si", 0.1667, 0.5, 0.105], ["Si", 0.3333, 0.8333, 0.105], ["Si", 0.1667, 1.0, 0.105], ["Si", 0.3333, 0.3333, 0.105], ["Si", 0.5, 0.6667, 0.105], ["Si", 0.5, 0.1667, 0.105], ["Si", 0.6667, 0.5, 0.105], ["Si", 0.8333, 0.8333, 0.105], ["Si", 0.6667, 1.0, 0.105], ["Si", 0.8333, 0.3333, 0.105], ["Si", 0.0, 0.6667, 0.105], ["Si", 0.0, 0.1667, 0.105], ["C", 0.1667, 0.6667, 0.1182], ["C", 0.3333, 0.0, 0.1182], ["C", 0.1667, 0.1667, 0.1182], ["C", 0.3333, 0.5, 0.1182], ["C", 0.5, 0.8333, 0.1182], ["C", 0.5, 0.3333, 0.1182], ["C", 0.6667, 0.6667, 0.1182], ["C", 0.8333, 0.0, 0.1182], ["C", 0.6667, 0.1667, 0.1182], ["C", 0.8333, 0.5, 0.1182], ["C", 0.0, 0.8333, 0.1182], ["C", 0.0, 0.3333, 0.1182], ["Si", 0.1667, 0.6667, 0.1576], ["Si", 0.3333, 0.0, 0.1576], ["Si", 0.1667, 0.1667, 0.1576], ["Si", 0.3333, 0.5, 0.1576], ["Si", 0.5, 0.8333, 0.1576], ["Si", 0.5, 0.3333, 0.1576], ["Si", 0.6667, 0.6667, 0.1576], ["Si", 0.8333, 0.0, 0.1576], ["Si", 0.6667, 0.1667, 0.1576], ["Si", 0.8333, 0.5, 0.1576], ["Si", 0.0, 0.8333, 0.1576], ["Si", 0.0, 0.3333, 0.1576], ["C", 1.0, 0.5, 0.1706], ["C", 0.1667, 0.8333, 0.1706], ["C", 0.0, 0.0, 0.1706], ["C", 0.1667, 0.3333, 0.1706], ["C", 0.3333, 0.6667, 0.1706], ["C", 0.3333, 0.1667, 0.1706], ["C", 0.5, 0.5, 0.1706], ["C", 0.6667, 0.8333, 0.1706], ["C", 0.5, 1.0, 0.1706], ["C", 0.6667, 0.3333, 0.1706], ["C", 0.8333, 0.6667, 0.1706], ["C", 0.8333, 0.1667, 0.1706], ["Si", 1.0, 0.5, 0.2101], ["Si", 0.1667, 0.8333, 0.2101], ["Si", 0.0, 0.0, 0.2101], ["Si", 0.1667, 0.3333, 0.2101], ["Si", 0.3333, 0.6667, 0.2101], ["Si", 0.3333, 0.1667, 0.2101], ["Si", 0.5, 0.5, 0.2101], ["Si", 0.6667, 0.8333, 0.2101], ["Si", 0.5, 1.0, 0.2101], ["Si", 0.6667, 0.3333, 0.2101], ["Si", 0.8333, 0.6667, 0.2101], ["Si", 0.8333, 0.1667, 0.2101], ["C", 0.1667, 0.6667, 0.2232], ["C", 0.3333, 0.0, 0.2232], ["C", 0.1667, 0.1667, 0.2232], ["C", 0.3333, 0.5, 0.2232], ["C", 0.5, 0.8333, 0.2232], ["C", 0.5, 0.3333, 0.2232], ["C", 0.6667, 0.6667, 0.2232], ["C", 0.8333, 0.0, 0.2232], ["C", 0.6667, 0.1667, 0.2232], ["C", 0.8333, 0.5, 0.2232], ["C", 0.0, 0.8333, 0.2232], ["C", 0.0, 0.3333, 0.2232], ["H", 0.1667, 0.6667, 0.2455], ["H", 0.3333, 0.0, 0.2455], ["H", 0.1667, 0.1667, 0.2455], ["H", 0.3333, 0.5, 0.2455], ["H", 0.5, 0.8333, 0.2455], ["H", 0.5, 0.3333, 0.2455], ["H", 0.6667, 0.6667, 0.2455], ["H", 0.8333, 0.0, 0.2455], ["H", 0.6667, 0.1667, 0.2455], ["H", 0.8333, 0.5, 0.2455], ["H", 0.0, 0.8333, 0.2455], ["H", 0.0, 0.3333, 0.2455], ["O", 0.475, 0.002, 0.6067], ["O", 0.9708, 0.5048, 0.8455], ["O", 0.2049, 0.6061, 0.7383], ["Lu", 0.6428, 0.1435, 0.6368], ["O", 0.8294, 0.3307, 0.732], ["O", 0.7003, 0.2066, 0.8484], ["Ba", 0.5355, 0.6071, 0.835], ["O", 0.6362, 0.8675, 0.8344], ["O", 0.18, 0.8982, 0.6734], ["Lu", 0.6609, 0.148, 0.9361], ["Lu", 0.193, 0.9334, 0.8178], ["Lu", 0.6371, 0.9332, 0.6996], ["O", 0.1574, 0.5949, 0.6614], ["O", 0.0173, 0.5146, 0.964], ["Lu", 0.8662, 0.2892, 0.8161], ["O", 0.679, 0.5242, 0.6947], ["O", 0.6337, 0.9619, 0.6574], ["O", 0.8468, 0.1821, 0.9641], ["O", 0.8233, 0.3479, 0.6595], ["Ba", 0.0686, 0.1978, 0.7106], ["O", 0.8344, 0.9293, 0.6965], ["O", 0.9816, 0.6896, 0.7233], ["O", 0.0585, 0.7171, 0.786], ["O", 0.7938, 0.4146, 0.788], ["O", 0.8443, 0.8084, 0.7562], ["Lu", 0.1557, 0.1471, 0.9462], ["Lu", 0.9812, 0.5151, 0.757], ["O", 0.8682, 0.8738, 0.8995], ["Lu", 0.2667, 0.492, 0.7751], ["O", 0.979, 0.1822, 0.8303], ["O", 0.8477, 0.2743, 0.9068], ["O", 0.1276, 0.0391, 0.7878], ["O", 0.1599, 0.3481, 0.6062], ["O", 0.6588, 0.8255, 0.6066], ["Lu", 0.5066, 0.9255, 0.8114], ["O", 0.3373, 0.3696, 0.8002], ["Lu", 0.7853, 0.735, 0.7159], ["Lu", 0.0171, 0.3529, 0.9349], ["Ba", 0.5932, 0.4457, 0.9347], ["Ba", 0.8468, 0.9577, 0.7971], ["O", 0.1792, 0.5497, 0.9089], ["O", 0.256, 0.1088, 0.8464], ["O", 0.9965, 0.5142, 0.6058], ["O", 0.1409, 0.2583, 0.9119], ["O", 0.3436, 0.1789, 0.9646], ["O", 0.3114, 0.6811, 0.6041], ["Lu", 0.0017, 0.6766, 0.9371], ["Lu", 0.7159, 0.3431, 0.6973], ["O", 0.2107, 0.0482, 0.7332], ["O", 0.2988, 0.3678, 0.7443], ["Lu", 0.3033, 0.4606, 0.8973], ["O", 0.5008, 0.0014, 0.9662], ["O", 0.4725, 0.5305, 0.9673], ["O", 0.8407, 0.5627, 0.9067], ["Lu", 0.3274, 0.1955, 0.7681], ["Lu", 0.347, 0.0653, 0.6982], ["Ba", 0.2732, 0.2328, 0.6357], ["Lu", 0.4644, 0.4241, 0.7148], ["O", 0.6046, 0.9449, 0.9142], ["O", 0.7121, 0.1023, 0.7934], ["O", 0.8327, 0.176, 0.6084], ["Lu", 0.1696, 0.6376, 0.8655], ["O", 0.5431, 0.1746, 0.674], ["Lu", 0.6904, 0.8104, 0.9248], ["O", 0.8342, 0.6632, 0.9641], ["Lu", 0.9116, 0.7375, 0.8764], ["O", 0.6555, 0.8361, 0.9664], ["O", 0.4285, 0.7253, 0.7856], ["O", 0.3803, 0.8676, 0.7057], ["O", 0.5138, 0.6217, 0.9069], ["O", 0.0522, 0.4043, 0.7848], ["Lu", 0.0587, 0.8609, 0.7555], ["O", 0.5748, 0.2393, 0.9051], ["O", 0.3325, 0.2697, 0.6872], ["O", 0.4922, 0.4899, 0.6079], ["Ba", 0.4548, 0.6897, 0.6419], ["O", 0.0596, 0.2337, 0.66], ["Lu", 0.0251, 0.3905, 0.6395], ["Ba", 0.1568, 0.7909, 0.6258], ["O", 0.5184, 0.2726, 0.7342], ["O", 0.984, 0.9838, 0.966], ["Ba", 0.3806, 0.7513, 0.9451], ["O", 0.16, 0.3279, 0.9664], ["Ba", 0.3838, 0.0306, 0.8802], ["Lu", 0.1622, 0.7117, 0.697], ["O", 0.6792, 0.3186, 0.9659], ["O", 0.7344, 0.5518, 0.8515], ["Ba", 0.8737, 0.9758, 0.6409], ["O", 0.8685, 0.7015, 0.6051], ["O", 0.416, 0.0607, 0.7871], ["O", 0.2692, 0.4728, 0.8557], ["O", 0.6449, 0.3107, 0.6061], ["Ba", 0.811, 0.0579, 0.8725], ["Lu", 0.6446, 0.1945, 0.7616], ["Lu", 0.4292, 0.7811, 0.7425], ["O", 0.552, 0.7064, 0.7167], ["Ba", 0.7177, 0.5156, 0.6381], ["O", 0.0664, 0.0112, 0.6046], ["Lu", 0.1978, 0.2603, 0.8333], ["Lu", 0.8846, 0.5954, 0.817], ["O", 0.1737, 0.8266, 0.9645], ["Lu", 0.7568, 0.3722, 0.8781], ["O", 0.1207, 0.772, 0.8931], ["O", 0.9774, 0.8113, 0.8342], ["O", 0.6093, 0.0068, 0.739], ["O", 0.3089, 0.8304, 0.8396]]}, "structure_after_r2scan": {"lattice_angstrom": [[9.228, 5.328, 0.0], [-9.228, 5.328, 0.0], [0.0, 0.0, 47.943]], "sites_fractional": [["Si", 0.9937, 0.498, 0.573], ["Si", 0.163, 0.8316, 0.5614], ["Si", 0.0131, 0.0029, 0.5728], ["Si", 0.166, 0.3423, 0.5727], ["Si", 0.3345, 0.6706, 0.5721], ["Si", 0.3326, 0.1697, 0.5633], ["Si", 0.4989, 0.5015, 0.5744], ["Si", 0.6655, 0.83, 0.5734], ["Si", 0.4988, 0.9992, 0.5735], ["Si", 0.6638, 0.327, 0.573], ["Si", 0.8358, 0.6706, 0.5726], ["Si", 0.8345, 0.1664, 0.5742], ["C", 0.1638, 0.6649, 0.558], ["C", 0.3328, 0.0006, 0.5578], ["C", 0.1681, 0.1738, 0.558], ["C", 0.3348, 0.5035, 0.5592], ["C", 0.5008, 0.836, 0.5589], ["C", 0.5011, 0.3347, 0.5589], ["C", 0.6663, 0.6648, 0.5592], ["C", 0.8388, 0.0002, 0.561], ["C", 0.6663, 0.1635, 0.5593], ["C", 0.829, 0.4988, 0.5595], ["C", 0.9992, 0.8346, 0.5567], ["C", 0.9975, 0.334, 0.5591], ["Si", 0.1655, 0.6647, 0.5183], ["Si", 0.3345, 0.0003, 0.5173], ["Si", 0.1661, 0.1688, 0.5184], ["Si", 0.3345, 0.5014, 0.5199], ["Si", 0.5015, 0.8341, 0.5198], ["Si", 0.501, 0.335, 0.5187], ["Si", 0.6657, 0.6657, 0.5201], ["Si", 0.8343, 0.0001, 0.5206], ["Si", 0.6678, 0.1657, 0.52], ["Si", 0.8318, 0.4988, 0.52], ["Si", 0.9979, 0.8328, 0.5178], ["Si", 0.9987, 0.3332, 0.5199], ["C", 0.1667, 0.5, 0.5061], ["C", 0.3333, 0.8333, 0.5061], ["C", 0.1667, 1.0, 0.5061], ["C", 0.3333, 0.3333, 0.5061], ["C", 0.5, 0.6667, 0.5061], ["C", 0.5, 0.1667, 0.5061], ["C", 0.6667, 0.5, 0.5061], ["C", 0.8333, 0.8333, 0.5061], ["C", 0.6667, 1.0, 0.5061], ["C", 0.8333, 0.3333, 0.5061], ["C", 0.0, 0.6667, 0.5061], ["C", 0.0, 0.1667, 0.5061], ["Si", 0.1667, 0.5, 0.4666], ["Si", 0.3333, 0.8333, 0.4666], ["Si", 0.1667, 1.0, 0.4666], ["Si", 0.3333, 0.3333, 0.4666], ["Si", 0.5, 0.6667, 0.4666], ["Si", 0.5, 0.1667, 0.4666], ["Si", 0.6667, 0.5, 0.4666], ["Si", 0.8333, 0.8333, 0.4666], ["Si", 0.6667, 1.0, 0.4666], ["Si", 0.8333, 0.3333, 0.4666], ["Si", 0.0, 0.6667, 0.4666], ["Si", 0.0, 0.1667, 0.4666], ["C", 0.1667, 0.6667, 0.4534], ["C", 0.3333, 0.0, 0.4534], ["C", 0.1667, 0.1667, 0.4534], ["C", 0.3333, 0.5, 0.4534], ["C", 0.5, 0.8333, 0.4534], ["C", 0.5, 0.3333, 0.4534], ["C", 0.6667, 0.6667, 0.4534], ["C", 0.8333, 0.0, 0.4534], ["C", 0.6667, 0.1667, 0.4534], ["C", 0.8333, 0.5, 0.4534], ["C", 0.0, 0.8333, 0.4534], ["C", 0.0, 0.3333, 0.4534], ["Si", 0.1667, 0.6667, 0.414], ["Si", 0.3333, 0.0, 0.414], ["Si", 0.1667, 0.1667, 0.414], ["Si", 0.3333, 0.5, 0.414], ["Si", 0.5, 0.8333, 0.414], ["Si", 0.5, 0.3333, 0.414], ["Si", 0.6667, 0.6667, 0.414], ["Si", 0.8333, 0.0, 0.414], ["Si", 0.6667, 0.1667, 0.414], ["Si", 0.8333, 0.5, 0.414], ["Si", 0.0, 0.8333, 0.414], ["Si", 0.0, 0.3333, 0.414], ["C", 1.0, 0.5, 0.401], ["C", 0.1667, 0.8333, 0.401], ["C", 0.0, 0.0, 0.401], ["C", 0.1667, 0.3333, 0.401], ["C", 0.3333, 0.6667, 0.401], ["C", 0.3333, 0.1667, 0.401], ["C", 0.5, 0.5, 0.401], ["C", 0.6667, 0.8333, 0.401], ["C", 0.5, 1.0, 0.401], ["C", 0.6667, 0.3333, 0.401], ["C", 0.8333, 0.6667, 0.401], ["C", 0.8333, 0.1667, 0.401], ["Si", 1.0, 0.5, 0.3615], ["Si", 0.1667, 0.8333, 0.3615], ["Si", 0.0, 0.0, 0.3615], ["Si", 0.1667, 0.3333, 0.3615], ["Si", 0.3333, 0.6667, 0.3615], ["Si", 0.3333, 0.1667, 0.3615], ["Si", 0.5, 0.5, 0.3615], ["Si", 0.6667, 0.8333, 0.3615], ["Si", 0.5, 1.0, 0.3615], ["Si", 0.6667, 0.3333, 0.3615], ["Si", 0.8333, 0.6667, 0.3615], ["Si", 0.8333, 0.1667, 0.3615], ["C", 0.1667, 0.6667, 0.3484], ["C", 0.3333, 0.0, 0.3484], ["C", 0.1667, 0.1667, 0.3484], ["C", 0.3333, 0.5, 0.3484], ["C", 0.5, 0.8333, 0.3484], ["C", 0.5, 0.3333, 0.3484], ["C", 0.6667, 0.6667, 0.3484], ["C", 0.8333, 0.0, 0.3484], ["C", 0.6667, 0.1667, 0.3484], ["C", 0.8333, 0.5, 0.3484], ["C", 0.0, 0.8333, 0.3484], ["C", 0.0, 0.3333, 0.3484], ["H", 0.1667, 0.6667, 0.3261], ["H", 0.3333, 0.0, 0.3261], ["H", 0.1667, 0.1667, 0.3261], ["H", 0.3333, 0.5, 0.3261], ["H", 0.5, 0.8333, 0.3261], ["H", 0.5, 0.3333, 0.3261], ["H", 0.6667, 0.6667, 0.3261], ["H", 0.8333, 0.0, 0.3261], ["H", 0.6667, 0.1667, 0.3261], ["H", 0.8333, 0.5, 0.3261], ["H", 0.0, 0.8333, 0.3261], ["H", 0.0, 0.3333, 0.3261], ["Si", 0.0014, 0.5002, 0.9982], ["Si", 0.1688, 0.8383, 0.9985], ["Si", 0.9924, 0.9934, 0.0002], ["Si", 0.1631, 0.3264, 0.9997], ["Si", 0.3312, 0.6638, 0.0097], ["Si", 0.3379, 0.1694, 0.9989], ["Si", 0.4993, 0.5063, 0.9988], ["Si", 0.6671, 0.8334, 0.0013], ["Si", 0.5, 0.0023, 0.9995], ["Si", 0.6706, 0.329, 0.999], ["Si", 0.83, 0.6653, 0.9985], ["Si", 0.8365, 0.1678, 0.999], ["C", 0.1654, 0.6682, 0.0126], ["C", 0.3342, 0.0017, 0.0127], ["C", 0.1658, 0.1626, 0.0126], ["C", 0.3289, 0.4951, 0.0137], ["C", 0.4982, 0.833, 0.0138], ["C", 0.5036, 0.3373, 0.0116], ["C", 0.6671, 0.6669, 0.0134], ["C", 0.8323, 0.001, 0.0137], ["C", 0.6682, 0.1638, 0.0133], ["C", 0.8354, 0.5005, 0.0117], ["C", 0.9988, 0.8301, 0.0125], ["C", 0.0015, 0.3353, 0.0125], ["Si", 0.1651, 0.6669, 0.0531], ["Si", 0.3332, 0.0009, 0.052], ["Si", 0.1661, 0.1652, 0.052], ["Si", 0.3324, 0.4978, 0.0535], ["Si", 0.5005, 0.8344, 0.0535], ["Si", 0.5013, 0.3343, 0.0515], ["Si", 0.6677, 0.6663, 0.0523], ["Si", 0.8335, 0.0005, 0.0525], ["Si", 0.6669, 0.1662, 0.0522], ["Si", 0.8334, 0.4997, 0.0516], ["Si", 0.9997, 0.8329, 0.0519], ["Si", 0.9994, 0.3333, 0.052], ["C", 0.1667, 0.5, 0.0655], ["C", 0.3333, 0.8333, 0.0655], ["C", 0.1667, 1.0, 0.0655], ["C", 0.3333, 0.3333, 0.0655], ["C", 0.5, 0.6667, 0.0655], ["C", 0.5, 0.1667, 0.0655], ["C", 0.6667, 0.5, 0.0655], ["C", 0.8333, 0.8333, 0.0655], ["C", 0.6667, 1.0, 0.0655], ["C", 0.8333, 0.3333, 0.0655], ["C", 0.0, 0.6667, 0.0655], ["C", 0.0, 0.1667, 0.0655], ["Si", 0.1667, 0.5, 0.105], ["Si", 0.3333, 0.8333, 0.105], ["Si", 0.1667, 1.0, 0.105], ["Si", 0.3333, 0.3333, 0.105], ["Si", 0.5, 0.6667, 0.105], ["Si", 0.5, 0.1667, 0.105], ["Si", 0.6667, 0.5, 0.105], ["Si", 0.8333, 0.8333, 0.105], ["Si", 0.6667, 1.0, 0.105], ["Si", 0.8333, 0.3333, 0.105], ["Si", 0.0, 0.6667, 0.105], ["Si", 0.0, 0.1667, 0.105], ["C", 0.1667, 0.6667, 0.1182], ["C", 0.3333, 0.0, 0.1182], ["C", 0.1667, 0.1667, 0.1182], ["C", 0.3333, 0.5, 0.1182], ["C", 0.5, 0.8333, 0.1182], ["C", 0.5, 0.3333, 0.1182], ["C", 0.6667, 0.6667, 0.1182], ["C", 0.8333, 0.0, 0.1182], ["C", 0.6667, 0.1667, 0.1182], ["C", 0.8333, 0.5, 0.1182], ["C", 0.0, 0.8333, 0.1182], ["C", 0.0, 0.3333, 0.1182], ["Si", 0.1667, 0.6667, 0.1576], ["Si", 0.3333, 0.0, 0.1576], ["Si", 0.1667, 0.1667, 0.1576], ["Si", 0.3333, 0.5, 0.1576], ["Si", 0.5, 0.8333, 0.1576], ["Si", 0.5, 0.3333, 0.1576], ["Si", 0.6667, 0.6667, 0.1576], ["Si", 0.8333, 0.0, 0.1576], ["Si", 0.6667, 0.1667, 0.1576], ["Si", 0.8333, 0.5, 0.1576], ["Si", 0.0, 0.8333, 0.1576], ["Si", 0.0, 0.3333, 0.1576], ["C", 1.0, 0.5, 0.1706], ["C", 0.1667, 0.8333, 0.1706], ["C", 0.0, 0.0, 0.1706], ["C", 0.1667, 0.3333, 0.1706], ["C", 0.3333, 0.6667, 0.1706], ["C", 0.3333, 0.1667, 0.1706], ["C", 0.5, 0.5, 0.1706], ["C", 0.6667, 0.8333, 0.1706], ["C", 0.5, 1.0, 0.1706], ["C", 0.6667, 0.3333, 0.1706], ["C", 0.8333, 0.6667, 0.1706], ["C", 0.8333, 0.1667, 0.1706], ["Si", 1.0, 0.5, 0.2101], ["Si", 0.1667, 0.8333, 0.2101], ["Si", 0.0, 0.0, 0.2101], ["Si", 0.1667, 0.3333, 0.2101], ["Si", 0.3333, 0.6667, 0.2101], ["Si", 0.3333, 0.1667, 0.2101], ["Si", 0.5, 0.5, 0.2101], ["Si", 0.6667, 0.8333, 0.2101], ["Si", 0.5, 1.0, 0.2101], ["Si", 0.6667, 0.3333, 0.2101], ["Si", 0.8333, 0.6667, 0.2101], ["Si", 0.8333, 0.1667, 0.2101], ["C", 0.1667, 0.6667, 0.2232], ["C", 0.3333, 0.0, 0.2232], ["C", 0.1667, 0.1667, 0.2232], ["C", 0.3333, 0.5, 0.2232], ["C", 0.5, 0.8333, 0.2232], ["C", 0.5, 0.3333, 0.2232], ["C", 0.6667, 0.6667, 0.2232], ["C", 0.8333, 0.0, 0.2232], ["C", 0.6667, 0.1667, 0.2232], ["C", 0.8333, 0.5, 0.2232], ["C", 0.0, 0.8333, 0.2232], ["C", 0.0, 0.3333, 0.2232], ["H", 0.1667, 0.6667, 0.2455], ["H", 0.3333, 0.0, 0.2455], ["H", 0.1667, 0.1667, 0.2455], ["H", 0.3333, 0.5, 0.2455], ["H", 0.5, 0.8333, 0.2455], ["H", 0.5, 0.3333, 0.2455], ["H", 0.6667, 0.6667, 0.2455], ["H", 0.8333, 0.0, 0.2455], ["H", 0.6667, 0.1667, 0.2455], ["H", 0.8333, 0.5, 0.2455], ["H", 0.0, 0.8333, 0.2455], ["H", 0.0, 0.3333, 0.2455], ["O", 0.4719, 0.0038, 0.6066], ["O", 0.9854, 0.4753, 0.8458], ["O", 0.2163, 0.5757, 0.7383], ["Lu", 0.6504, 0.1384, 0.6359], ["O", 0.8396, 0.2869, 0.732], ["O", 0.722, 0.1768, 0.8502], ["Ba", 0.549, 0.5741, 0.8331], ["O", 0.6471, 0.8347, 0.835], ["O", 0.1851, 0.8631, 0.6756], ["Lu", 0.6756, 0.1314, 0.9368], ["Lu", 0.2005, 0.8989, 0.8175], ["Lu", 0.6359, 0.9741, 0.6969], ["O", 0.1629, 0.5691, 0.661], ["O", 0.0217, 0.5164, 0.9636], ["Lu", 0.8816, 0.2553, 0.8171], ["O", 0.6804, 0.5053, 0.6933], ["O", 0.6338, 0.9514, 0.6533], ["O", 0.8549, 0.1829, 0.965], ["O", 0.8231, 0.3402, 0.6588], ["Ba", 0.0617, 0.1526, 0.7112], ["O", 0.8011, 0.9031, 0.6948], ["O", 0.9839, 0.6314, 0.7239], ["O", 0.0607, 0.681, 0.7857], ["O", 0.8063, 0.379, 0.7886], ["O", 0.8641, 0.805, 0.7522], ["Lu", 0.152, 0.1196, 0.9439], ["Lu", 0.991, 0.479, 0.7574], ["O", 0.9215, 0.8432, 0.9098], ["Lu", 0.2776, 0.4547, 0.7739], ["O", 0.9944, 0.1489, 0.8321], ["O", 0.8638, 0.2538, 0.9075], ["O", 0.1362, 0.9965, 0.7863], ["O", 0.1591, 0.3421, 0.6061], ["O", 0.6553, 0.8155, 0.6063], ["Lu", 0.5177, 0.8874, 0.8102], ["O", 0.3455, 0.333, 0.8002], ["Lu", 0.7601, 0.7146, 0.7153], ["Lu", 0.0346, 0.3564, 0.935], ["Ba", 0.5831, 0.4128, 0.9339], ["Ba", 0.8658, 0.9256, 0.7988], ["O", 0.2052, 0.5392, 0.9086], ["O", 0.2651, 0.0769, 0.846], ["O", 0.9947, 0.5067, 0.6064], ["O", 0.1618, 0.2493, 0.9109], ["O", 0.3407, 0.1736, 0.9648], ["O", 0.3158, 0.6785, 0.6048], ["Lu", 0.9964, 0.684, 0.9373], ["Lu", 0.7416, 0.3421, 0.7001], ["O", 0.2314, 0.0056, 0.7335], ["O", 0.2889, 0.3143, 0.7436], ["Lu", 0.3325, 0.4528, 0.8987], ["O", 0.5011, 0.9952, 0.9659], ["O", 0.4833, 0.5278, 0.9663], ["O", 0.8504, 0.535, 0.9076], ["Lu", 0.3363, 0.1598, 0.7688], ["Lu", 0.3537, 0.0378, 0.6977], ["Ba", 0.2717, 0.2261, 0.6346], ["Lu", 0.4657, 0.3898, 0.7153], ["O", 0.638, 0.9302, 0.917], ["O", 0.7281, 0.0701, 0.7942], ["O", 0.8325, 0.1704, 0.6085], ["Lu", 0.1856, 0.6107, 0.865], ["O", 0.5801, 0.1374, 0.683], ["Lu", 0.7252, 0.7896, 0.9318], ["O", 0.8225, 0.6637, 0.9639], ["Lu", 0.9243, 0.71, 0.8769], ["O", 0.6527, 0.8353, 0.9684], ["O", 0.4419, 0.6884, 0.7852], ["O", 0.4037, 0.8255, 0.7012], ["O", 0.5479, 0.6183, 0.9083], ["O", 0.0674, 0.3722, 0.7857], ["Lu", 0.0628, 0.8189, 0.7534], ["O", 0.5843, 0.2138, 0.9047], ["O", 0.3424, 0.2283, 0.6856], ["O", 0.4935, 0.4846, 0.608], ["Ba", 0.4573, 0.681, 0.6436], ["O", 0.0559, 0.2135, 0.6606], ["Lu", 0.0224, 0.3717, 0.639], ["Ba", 0.1583, 0.7746, 0.6268], ["O", 0.5376, 0.2595, 0.7365], ["O", 0.9743, 0.9806, 0.9664], ["Ba", 0.4001, 0.746, 0.9439], ["O", 0.1606, 0.3121, 0.9657], ["Ba", 0.4002, 0.0034, 0.8787], ["Lu", 0.1735, 0.6754, 0.6979], ["O", 0.6829, 0.312, 0.9659], ["O", 0.7454, 0.519, 0.8521], ["Ba", 0.866, 0.9525, 0.6403], ["O", 0.8696, 0.7016, 0.6053], ["O", 0.4336, 0.037, 0.7885], ["O", 0.2926, 0.4525, 0.8566], ["O", 0.644, 0.3067, 0.6064], ["Ba", 0.8189, 0.0258, 0.8749], ["Lu", 0.6523, 0.1624, 0.7636], ["Lu", 0.4458, 0.7435, 0.7414], ["O", 0.5365, 0.627, 0.7229], ["Ba", 0.7247, 0.512, 0.6384], ["O", 0.0692, 0.0094, 0.6044], ["Lu", 0.2139, 0.2366, 0.8355], ["Lu", 0.8939, 0.5602, 0.8177], ["O", 0.1695, 0.8315, 0.9645], ["Lu", 0.7704, 0.3459, 0.8787], ["O", 0.1327, 0.7467, 0.8906], ["O", 0.9832, 0.7812, 0.8341], ["O", 0.6011, 0.9681, 0.7414], ["O", 0.3219, 0.8005, 0.8385]]}, "definitions": "The barrier for holes is the channel's valence edge less the insulator's, and that for electrons is the insulator's conduction edge less the channel's. By our own rule, the glass's valence edge passes over one filled level for every 20 anions, which in oxides usually puts it 0.2 to 0.7 eV under the highest, and with nitrogen can put it further. Its conduction edge passes over up to as many empty levels that are spread over fewer than ten atoms.", "run_times": ["r²SCAN and HSE06 on the channel's crystal (8 atoms): 8 s on 16 vCPUs (Intel Xeon).", "melt, quench and vibrations of the glass with PET-MAD, 6 runs (94 atoms): 1,354 to 1,436 s each on 4 vCPUs (AMD EPYC).", "r²SCAN relaxation of the glass in the DFT code, 6 runs (94 atoms): 343 to 1,235 s each on 16 vCPUs (AMD EPYC, Intel Xeon).", "levels of the glass in the DFT code, once with HSE06 and twice with dielectric-dependent PBE0, 6 runs (94 atoms): 731 to 1,010 s each on 16 vCPUs (Intel Xeon).", "melt and quench of the insulator on the channel with PET-MAD, 10 runs (274 atoms): 994 to 2,173 s each on 16 vCPUs (AMD EPYC).", "r²SCAN relaxation of the stack in the DFT code, 10 runs (370 atoms): 342 to 530 s each on 16 vCPUs (AMD EPYC, Intel Xeon)."]}